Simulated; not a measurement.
{"formula": "PbMgSnBr6", "space_group": "P4_2nm", "property": "orbital make-up of the electronic states", "method": {"name": "r²SCAN+rVV10, with Löwdin's projections of the states", "program": "our DFT code", "known_error": "In our tests on 61 crystals, our DFT code and VASP agreed within 0.05 eV on a centre and 1 point on a share nine times in ten, but another choice of orbitals often changes a share by 10 to 60% of itself, and typically moves a centre by 0.1 eV, or by 0.3 for an early metal's d and 0.7 for a metal's p."}, "notes": ["Our DFT code projects the states on free atoms' orbitals, made orthogonal by Löwdin's method, and our own script averages over energy, so counts and shares are approximate.", "A shell's centre is the mean energy of the middle 80% of its filled states, over all its element's atoms, and its marks are the means around their 10% and 90% points. Its count includes its share of the bonds, so a formally empty shell has one too.", "Energies are from the valence-band top, and states are counted down to −17 eV. A shell may have gaps between its marks, so its centre is a mean and needn't be a level. Weight in a distant band can pull a mark far out, and the centre too.", "The shares of the highest filled and the lowest empty state are means over any states that are degenerate with them. Those within 0.3 eV can differ, since a flatter band nearby can outweigh that state.", "The rest of the states lies in shells that aren't named, such as most elements' outer s, or in no orbital, as between the atoms. Most metals' empty p shells aren't projected on, so their neighbours' counts and shares take in part of that weight.", "These states are calculated without spin–orbit coupling, which would split Br 4p, Pb 6p and Sn 5p.", "The remaining notes are on the crystal's structure and ground state.", "Without spin–orbit coupling, the gap in r²SCAN+rVV10 of a halide of Tl or Pb is typically about 10% too narrow.", "With spin–orbit coupling a gap in r²SCAN+rVV10 is usually too narrow, so it needn't be nearer the real one than the gap without."], "values": {"filled_shells": {"Pb 6s": {"electrons_per_atom": 2.0, "centre_eV": -6.88, "lower_mark_eV": -8.2, "upper_mark_eV": -1.1}, "Pb 6p": {"electrons_per_atom": 1.3, "centre_eV": null, "lower_mark_eV": null, "upper_mark_eV": -2.1}, "Sn 5s": {"electrons_per_atom": 2.0, "centre_eV": -4.87, "lower_mark_eV": -7.2, "upper_mark_eV": -0.2}, "Sn 5p": {"electrons_per_atom": 1.4, "centre_eV": null, "lower_mark_eV": null, "upper_mark_eV": -2.2}, "Br 4p": {"electrons_per_atom": 5.5, "centre_eV": -2.21, "lower_mark_eV": -3.9, "upper_mark_eV": -1.0}}, "shares_within_0.3_eV_of_the_valence_band_top_percent": {"Br 4p": 69, "Sn 5s": 25, "Pb 6s": 2, "Pb 6p": 1, "the rest": 2}, "shares_within_0.3_eV_of_the_conduction_band_bottom_percent": {"Sn 5p": 38, "Pb 6p": 30, "Br 4p": 9, "the rest": 23}, "shares_of_the_highest_filled_state_percent": {"Br 4p": 71, "Sn 5s": 20, "Pb 6s": 7, "the rest": 2}, "shares_of_the_lowest_empty_state_percent": {"Sn 5p": 37, "Pb 6p": 31, "Br 4p": 7, "the rest": 25}}, "structure": {"cell": {"a": 6.799, "c": 12.874}, "sites": [["Pb", "2a", 0, 0, 0], ["Mg", "2a", 0, 0, 0.334], ["Sn", "2a", 0, 0, 0.6679], ["Br", "4c", 0.1877, 0.1877, 0.4878], ["Br", "4c", 0.1921, 0.1921, 0.1832], ["Br", "4c", 0.22, 0.22, 0.8321]], "relaxed_in": "r²SCAN+rVV10", "starting_structure": "a calculated one from the Alexandria database"}, "ground_state": {"method": "r²SCAN+rVV10", "program": "our DFT code", "energy_above_hull_meV_per_atom": 71, "magnetic_order": "none"}, "notes_on_the_results": {"notes": ["Part of Pb 6p lies far down, among the s bands, which pull its lower mark down to −14.5 eV, and can pull its centre too, which comes out at −4.44 eV, so neither is given as a value.", "Part of Sn 5p lies far down, among the s bands, which pull its lower mark down to −14.5 eV, and can pull its centre too, which comes out at −4.42 eV, so neither is given as a value."]}, "run_times": {"this_property": ["Our DFT code, r²SCAN+rVV10 single point with density of states (18 atoms, 48 k-points, 320-point k-mesh for the density of states): 72 s on 16 vCPUs (Intel Xeon)."]}}